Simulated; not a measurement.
{"formula": "LaCoPdGe2", "space_group": "I-4m2", "property": "Bader charges", "method": {"name": "r²SCAN, with Bader's analysis of the density", "program": "our DFT code", "known_error": "In our tests on over 100 crystals, our DFT code's and VASP's mean charges of an element differed by 0.01 e in the median, and by about 0.3 e at most, in perchlorates, where our DFT code's match a calculation with all the electrons."}, "notes": ["A Bader charge is not an oxidation state: in a salt it's usually smaller, and in an alloy it also counts how the atoms share the space.", "Our own script averages the atoms' charges, and gives any maximum of the density on a bond between two like atoms of a non-metal or metalloid to those atoms.", "Electrons between the atoms, as in an electride, count as an atom's unless the density has a maximum there.", "The remaining notes are on the crystal's structure and ground state.", "r²SCAN can give a metal moments that are too large, or that the real one lacks, and can choose the wrong order."], "structure": {"cell": {"a": 4.263, "c": 10.25}, "sites": [["La", "2a", 0, 0, 0], ["Co", "2c", 0, 0.5, 0.25], ["Pd", "2d", 0, 0.5, 0.75], ["Ge", "4e", 0, 0, 0.3722]], "relaxed_in": "r²SCAN", "starting_structure": "a calculated one from the Alexandria database"}, "values": {"mean_charges_e": {"La": 1.56, "Co": -0.02, "Pd": -0.72, "Ge": -0.41}, "mean_basin_volumes_Å3": {"La": 21.4, "Co": 14.5, "Pd": 19.3, "Ge": 18.9}}, "ground_state": {"method": "r²SCAN", "program": "our DFT code", "energy_above_hull_meV_per_atom": 0, "magnetic_order": "antiferromagnetic"}, "run_times": {"this_property": ["Our DFT code, r²SCAN single point with Bader charges (10 atoms, 512 k-points, spin-polarised): 75 s on 16 vCPUs (AMD EPYC)."]}}